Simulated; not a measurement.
{"formula": "CaEu(OH)2Cl2", "space_group": "P3m1", "property": "magnetocrystalline anisotropy and orbital moments", "method": {"name": "r²SCAN with spin–orbit coupling, in the projected form, by second variation, and then self-consistently", "program": "dft", "known_error": "On insulators of Gd and Eu in our tests, the results that passed our checks missed the measured anisotropy by up to 0.4 meV for each such atom. r²SCAN has no unique form for spins that can tilt. On 60 random magnets with small cells, in the DFT code but with older PAW data and coarser k-meshes, the spin–orbit part in its multicollinear form, which we trust less, differed from the projected form's by a median of 21%, and had the other sign for 6."}, "notes": ["These values belong to the calculated collinear order, which may well not be the real one, and another order would have others.", "The anisotropy field is 2K/M, the magnetic hardness is √(K/μ₀M²), and the bound on the energy product is for a coercivity as large as that field.", "A half-filled f shell has next to no orbital moment, so its own anisotropy is small. In our tests on gadolinium and on compounds of it and of europium, the results that passed our checks missed the measured anisotropy by up to 0.4 meV for each such atom in insulators, in r²SCAN, and by up to 1.8 in metals, in PBEsol. Semilocal functionals put europium's filled f levels too high, so where they come near the Fermi level the miss can be larger. In our tests on its compounds they mostly came so near that no result passed them.", "The anisotropy is for 0 K, and includes the dipolar energy. We haven't tested the orbital moments against measurements.", "The remaining notes are on the crystal's structure and ground state.", "r²SCAN can make the volume of a compound of divalent Eu 5% too small.", "r²SCAN puts europium's filled 4f states too high, so the real gap may be much wider than r²SCAN's.", "r²SCAN can choose the wrong magnetic order, or give one to a crystal that really has none."], "caution": "The crystal's structure or ground state is in some doubt; see the notes after the results.", "values": {"anisotropy_constant_MJ_per_m3": 1.02, "anisotropy_energy_meV_per_magnetic_atom": 0.86, "easy_axis": "c", "direction_is_clear_of_the_known_error": true, "anisotropy_field_T": 4.3, "magnetic_hardness_parameter": 1.88, "bound_on_the_energy_product_kJ_per_m3": 72, "spin_magnetisation_T": 0.6, "orbital_moments_μB": {"spins along c": {"Eu": -0.03}, "spins along a": {"Eu": -0.015}}}, "structure": {"cell": {"a": 3.987, "c": 9.823}, "sites": [["Ca", "1a", 0, 0, 0], ["Eu", "1b", "1/3", "2/3", 0.5002], ["O", "1c", "2/3", "1/3", 0.4258], ["O", "1c", "2/3", "1/3", 0.9407], ["H", "1c", "2/3", "1/3", 0.3274], ["H", "1c", "2/3", "1/3", 0.8423], ["Cl", "1a", 0, 0, 0.695], ["Cl", "1b", "1/3", "2/3", 0.1814]], "relaxed_in": "r²SCAN", "starting_structure": "a calculated one from the Open Quantum Materials Database"}, "ground_state": {"method": "r²SCAN", "program": "dft", "energy_above_hull_meV_per_atom": 9, "magnetic_order": "ferromagnetic", "kind_of_order_is_decided_in_this_method": false}, "notes_on_the_results": {"notes": ["Spin–orbit coupling is added to the collinear state by second variation, and then self-consistently. In r²SCAN the spin moments within atomic spheres are Eu 6.70 μB. Without spin–orbit coupling, and on a rough k-mesh, the gap is about 0.9 eV. With the coupling, the narrowest in the self-consistent runs is 0.64 eV.", "The easy axis is c. Spins at right angles to it, along a, cost 0.86 meV per magnetic atom more, so K = 1.02 MJ/m³.", "In meV per magnetic atom, the energy along a less that along c is made of +1.03 from spin–orbit coupling in second variation, +0.05 from making it self-consistent and −0.22 from the dipolar fields between the atoms (without a sample's shape). Half the change in each element's spin–orbit energy is Ca +0.00, Eu +1.07, O −0.01, H +0.00, Cl +0.00. That splits what two elements cause together equally between them, and would add up to the first part if second order were exact.", "Orbital moments are means over a site's atoms, projected on orthogonalised (Löwdin) atomic orbitals, in second variation, and positive where parallel to the atom's spin.", "The dipolar part is summed over the spin density of the run without spin–orbit coupling. It leaves out each atom's field on itself, taking an atom to be all the points that lie nearest to it.", "In its projected form, r²SCAN sees the spin density only along the direction that is being tested, so a tilt of the spins away from that direction has no exchange field.", "The finest k-mesh has 1,152 points, with a smearing of 0.05 eV. The directions are compared by their free energies at that smearing. The PAW data and the cutoff, of 594 eV, are the defaults of the DFT code.", "The remaining notes are on the crystal's structure and ground state.", "The magnetic order is undecided, since the lowest states are too close to rank with confidence.", "The gap depends on the order: in r²SCAN and on the same k-points, another state, with opposed spins and no net moment, has a gap that is 0.07 eV wider."]}, "run_times": {"this_property": ["r²SCAN single point (8 atoms, 144 k-points, spin-polarised): 12 s on 8 vCPUs (Intel Xeon).", "NumPy and SciPy, dipolar sum over the spin density: 4 s on 8 vCPUs (Intel Xeon).", "r²SCAN single point with force-theorem magnetic anisotropy, continued from the converged state (8 atoms, 144 k-points, 1,152-point k-mesh for the non-self-consistent bands, spin-polarised): 69 s on 8 vCPUs (Intel Xeon).", "r²SCAN+SOC single point, 2 runs (8 atoms, 1,152 k-points, non-collinear): 1.8 to 4.7 min each on 8 vCPUs (Intel Xeon).", "Together these used 63 vCPU-minutes."]}}